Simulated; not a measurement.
{"formula": "CuAlO2", "space_group": "P6_3/mmc", "property": "point defect", "of": {"defect": "interstitial Cu"}, "method": {"name": "HSE06 supercell at one k-point, with the atoms held where r²SCAN left them after a search in PBEsol, and corrected for its size", "program": "VASP 6.6.1, with our DFT code for the band gap and the permittivities, and pydefect 0.10.1 for the correction", "known_error": "This sort of defect wasn't checked systematically, but donors' levels deeper than 0.1 eV were 0.3 eV from measured ones on average, and anion vacancies' 0.5 eV."}, "notes": ["Charges from +3 to −1 were calculated, in a supercell of 96 atoms whose images lie 9.9 Å apart. There, at one mean-value k-point, away from Γ, VASP relaxed eleven defect structures with PBEsol, and then, with r²SCAN, the best at each charge that the defect held. A relaxation stops, often at its first step in the second functional, once it is predicted to gain under 4 meV more in the first or 8 meV in the second, and that gain is counted. One that runs out of steps may have up to 50 meV left. The size correction (after Kumagai and Oba) uses a static permittivity of 6.7 to 10.2 by axis.", "Where Cu has a partly filled d or f shell, its levels are less sure, since its structures and spins come from semilocal functionals, and a hybrid too can misplace such a shell.", "Only its likeliest places were calculated, so a lower one may have been missed. Only the nearest neighbours are listed, so longer bonds may be left out.", "The remaining notes are on the crystal's structure and ground state.", "r²SCAN puts Cu's and Ag's filled d levels too high, so such a compound's gap is typically 0.8 to 1.5 eV too narrow, and can close."], "caution": "Some of these results are doubtful; see the notes after them.", "values": {"host_band_gap_eV": 3.49, "stable_charges": null, "transition_levels": [{"charges": "+1/-1", "above_valence_band_eV": null, "below_conduction_band_eV": null}]}, "structure": {"cell": {"a": 2.845, "c": 11.295}, "sites": [["Cu", "2c", "1/3", "2/3", 0.25], ["Al", "2a", 0, 0, 0], ["O", "4f", "1/3", "2/3", 0.0853]], "relaxed_in": "r²SCAN", "starting_structure": "a measured one from the Crystallography Open Database"}, "ground_state": {"method": "r²SCAN", "program": "our DFT code", "energy_above_hull_meV_per_atom": 0, "magnetic_order": "none"}, "notes_on_the_results": {"notes": ["VASP then ran HSE06 on two of the defect's structures and on the perfect cell, with the atoms held. Those are the states that were stable in r²SCAN or might become so, with any other spin that lay lowest in PBEsol but that neither of the two could hold, and the hybrid hasn't tested any other charge. The valence-band top is the perfect cell's highest level, moved by r²SCAN's step from its k-point to the true top, and the gap of 3.5 eV is HSE06's by our DFT code.", "As the Fermi level rises through the gap, the defect's charge seems to go from +1 to −1. (+1/−1) isn't settled: at a charge of 0, the search for a trapped electron found only one that has at most a quarter of its orbital on any one atom, and whose depth this method can't give. Such a carrier can still be a small polaron that one atom shares with its neighbours. By r²SCAN or r²SCAN+rVV10, with the self-interaction taken out, most that we examined had over two thirds of their orbital on seven atoms. Whatever that state's energy, the charges +1 and −1 cross 2.96 eV above the valence-band top and 0.53 eV below the conduction-band bottom, so the donor level is at least that deep. The charge of −1 may not be stable at all, since the state at a charge of 0 may lie lower.", "Counting from the valence-band top, the study from r²SCAN's energies, in the same gap, has (+1/−1) unsettled at 2.90 eV. Not all of that study's levels are settled.", "At a charge of +1, it has 3 O at 2.14 to 2.17 Å and 3 Cu at 2.22 Å. At a charge of −1, it has 2 O at 2.03 to 2.10 Å and 3 Cu at 2.22 to 2.45 Å, and 2 Cu atoms have moved 0.7 to 0.8 Å away from it.", "HSE06 often makes so wide a gap too narrow, by a few tenths of an eV or, in the widest, by over 2 eV, so levels may lie further from one edge or both than is given, and one just inside the true gap may be missed."]}, "run_times": {"this_property": ["Our DFT code, r²SCAN single point (8 atoms, 128 k-points): 3 s on 4 vCPUs (AMD EPYC 9R45).", "Our DFT code, HSE06 single point with band energies (8 atoms, 128 k-points, bands at 4 k-points): 19 s on 16 vCPUs (Intel Xeon).", "Our DFT code, r²SCAN single point with band energies (8 atoms, 300 k-points, bands at 4 k-points): 5 s on 4 vCPUs (Intel Xeon 6975P-C).", "Our DFT code, r²SCAN DFPT Γ-point phonons, permittivity and Born charges with their ground state (8 atoms, 300 k-points, further k-points of its own for the field's response): 28 s on 4 vCPUs (AMD EPYC 9R45).", "pydefect, finite-size charge corrections, 18 runs: 2 to 6 s each on 4 vCPUs, summing to 49 s.", "Its runs, timed or not, include those on the perfect crystal, and the semilocal search for the defect's structures."]}}